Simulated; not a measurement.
{"material": "amorphous SiO₂/largely crystalline HfO₂ with an oxide layer of 75% Sc and 25% V", "family": "dipole layers between amorphous silica and largely crystalline hafnia", "design": {"dopant": "V", "codopant": "Sc", "share": 75}, "added_cations_1e14_per_cm2": {"Sc": 5.44, "V": 1.81}, "method": "Learned potentials made this structure. NEP89 quenched the two films, and PET-MAD relaxed them, and then, with every mass set to 25 u, melted the middle of the stack at 5000 K, held it at 3200 K for 4.5 ps, cooled it to 1400 K in 9 ps and then to 100 K, and relaxed it. r²SCAN at 500 eV (PAW, Γ point, dipole correction) then relaxed it for up to 12 steps, towards 0.12 eV/Å. Atoms tagged 0 stayed where the potentials put them, and those tagged 2 moved as one body. The undoped stacks' and crystalline oxides' values were calculated beforehand in the DFT code, with the same PAW files. A threshold shift is the vacuum step of a blank, which is the same stack with a layer of HfO₂, less this stack's.", "check_against_measurements": "This method missed its check: for six elements, differences between mean shifts were 0.32 V off, where 0.25 was allowed and predicting no change gives 0.44. That supports a large change's direction, and not its size. The other quantities are unchecked. Measured with Sc alone, in other stacks: −0.05 V for a whole film of its oxide, with fixed charge taken out (Adachi et al., ECS Transactions 11(4), 157, 2007). No measured shift was compared for V.", "limits": "There is no silicon channel, gate metal or fixed charge, and the layer was put at the interface by hand. The potentials have no explicit long-range electrostatics. PET-MAD's energies favour large dipoles more than r²SCAN's do, so it probably exaggerates differences between layers. The slab's free faces can set its gap. The melt's height is fixed by an assumed volume for each oxide, which the added thickness mostly repeats.", "note": "This is one small glass. Its step scatters from glass to glass by 0.6 to 1.2 V, depending on the layer, so only the mean of many is a prediction. A state's shares are as the DFT code divides it among the atoms, and another division would give other shares.", "zero_of_the_shifts": "The blank only adds HfO₂ to HfO₂, which should shift nothing, yet its vacuum step lies 0.26 ± 0.05 V from that of the stack with no layer, for an unknown cause. So the zero of these shifts is unsure by about that much, and those from the blank were mostly more negative than the measured ones. This layer's mean shift is negative from the blank and positive from the stack with no layer, so the calculation doesn't show which way it moves a threshold.", "threshold_shift_of_all_cells_V": {"mean": -0.195, "standard_error": 0.083, "cells": 126, "mean_from_the_stack_with_no_layer": 0.074}, "r2SCAN": {"vacuum_step_hafnia_less_silica_eV": -0.396, "slab_gap_eV": 2.576, "highest_filled_state_shares": {"Si": 0.0, "O": 0.95, "Hf": 0.04, "Sc": 0.0, "V": 0.0}, "lowest_empty_state_shares": {"Si": 0.0, "O": 0.22, "Hf": 0.01, "Sc": 0.04, "V": 0.72}, "threshold_shift_V": -1.21, "largest_force_left_eV_per_angstrom": 0.087, "dopants": {"Sc": {"effective_coordination_number": 4.09, "oxygen_bond_angstrom": 2.021, "share_of_its_oxygens_on_Si": 0.4, "share_of_its_oxygens_on_Hf": 0.45}, "V": {"effective_coordination_number": 3.65, "oxygen_bond_angstrom": 1.717, "share_of_its_oxygens_on_Si": 0.0, "share_of_its_oxygens_on_Hf": 0.5}}, "Si_O_Si_bridges": 42, "oxygens_on_one_Si": 12, "O_O_bonds": 0}, "structure_from_the_learned_potentials": {"cell_angstrom": [10.5, 10.5, 29.0], "elements": "Si Si O O Si O O Si O Si Si Si O O O O Si Si O O O O Si O O O O O Si O Si O O O O O Si O Si O Si O O O O O O O O O Si O Si Si Si Si O Si O O O O O Si Si O O O O O O Si O Hf O Hf O O O O O O O O O Hf O Hf Hf O O O O O O Hf Hf O Hf Hf O O O O O O Hf Hf O Hf Hf Hf O O Hf O Hf O O Hf O Hf O O Hf Hf O Hf O O O O O O Hf O O O O Hf O Hf O O O O Sc O O O O O O Sc Sc O Sc O V Sc O O V O O Sc", "tags": "0110000100011010001011010101101001010110101110000001011100011110110101012221211111212112122112121111211222211121222122222222121122211122112211111111111111111111111111", "positions_angstrom": [[4.136, 7.156, 6.289], [6.846, 8.278, 12.387], [7.707, 3.323, 11.251], [8.192, 3.64, 8.608], [0.783, 10.255, 5.941], [3.46, 0.611, 8.973], [5.888, 6.121, 8.508], [7.13, 5.633, 13.939], [10.328, 5.417, 7.886], [1.398, 2.364, 6.435], [1.23, 7.497, 5.86], [8.008, 6.127, 16.858], [3.334, 8.713, 18.601], [1.045, 3.868, 6.011], [1.021, 0.78, 10.057], [9.166, 0.664, 8.806], [3.33, 0.616, 7.366], [4.938, 7.411, 8.905], [6.309, 4.382, 13.285], [4.761, 0.127, 6.827], [9.351, 2.569, 18.052], [0.438, 4.753, 12.816], [5.347, 4.935, 7.486], [5.486, 9.118, 12.244], [4.253, 4.158, 8.395], [8.687, 5.398, 13.583], [7.31, 9.97, 7.042], [1.428, 6.568, 9.772], [8.86, 6.976, 10.67], [4.71, 5.647, 6.17], [8.691, 3.824, 10.109], [0.608, 2.029, 7.816], [0.932, 1.259, 5.306], [7.434, 7.683, 10.954], [3.703, 7.352, 7.848], [5.26, 3.643, 10.875], [5.804, 9.42, 7.11], [2.878, 2.687, 10.176], [10.109, 6.12, 13.196], [8.168, 1.87, 6.661], [10.419, 1.608, 9.226], [9.794, 10.191, 6.538], [8.094, 0.825, 15.432], [6.526, 6.963, 13.275], [3.173, 5.019, 10.864], [0.265, 6.257, 5.417], [1.03, 7.616, 7.49], [5.348, 8.243, 6.042], [2.071, 10.156, 6.96], [5.714, 8.797, 8.614], [7.937, 3.423, 7.034], [10.029, 2.888, 10.16], [8.584, 0.428, 7.284], [2.596, 1.1, 10.251], [3.956, 3.848, 9.98], [2.704, 6.577, 10.742], [6.418, 3.913, 6.857], [10.377, 4.962, 6.324], [2.784, 7.264, 5.432], [4.084, 7.422, 10.299], [2.508, 7.156, 12.208], [9.827, 7.129, 11.942], [2.749, 4.676, 14.76], [0.256, 6.779, 8.655], [6.319, 3.27, 12.07], [8.857, 5.391, 10.371], [2.973, 2.084, 6.736], [9.538, 7.592, 9.32], [0.846, 8.879, 5.09], [0.285, 6.991, 14.315], [8.918, 4.305, 6.079], [9.903, 3.569, 16.873], [3.496, 0.241, 23.846], [10.116, 7.239, 22.382], [5.982, 1.989, 22.082], [7.614, 6.23, 20.043], [5.98, 5.488, 22.09], [4.821, 6.957, 20.222], [5.698, 9.546, 17.574], [7.326, 4.013, 19.802], [1.666, 6.084, 19.228], [8.728, 10.214, 17.454], [0.73, 8.987, 22.09], [3.255, 1.532, 14.383], [0.728, 5.49, 22.096], [10.069, 0.505, 16.024], [9.809, 0.545, 20.151], [2.203, 1.99, 23.474], [5.08, 8.874, 19.459], [8.744, 3.738, 23.851], [8.705, 1.994, 21.887], [7.072, 5.86, 15.547], [0.282, 8.86, 18.811], [3.458, 1.996, 21.89], [0.935, 3.828, 17.417], [10.115, 3.739, 22.379], [3.848, 1.913, 19.784], [8.824, 7.435, 17.246], [0.824, 2.4, 19.082], [8.378, 2.286, 19.876], [5.98, 8.988, 22.087], [3.272, 0.036, 16.613], [0.805, 1.132, 17.422], [3.456, 8.987, 21.894], [3.494, 3.738, 23.849], [8.702, 5.488, 21.894], [2.202, 5.488, 23.479], [1.836, 9.882, 18.023], [1.645, 6.795, 16.674], [8.845, 9.41, 19.275], [2.202, 8.987, 23.478], [6.904, 0.844, 17.142], [8.744, 0.241, 23.841], [8.743, 7.239, 23.852], [7.451, 8.987, 23.475], [10.082, 3.456, 20.297], [10.119, 0.239, 22.374], [6.303, 3.738, 23.9], [3.453, 5.488, 21.892], [7.453, 1.99, 23.471], [3.493, 7.238, 23.847], [4.868, 0.239, 22.376], [6.305, 0.241, 23.9], [1.053, 3.737, 23.906], [5.869, 3.872, 18.279], [7.451, 5.487, 23.477], [4.146, 4.975, 17.882], [7.222, 0.595, 13.643], [1.056, 0.24, 23.9], [1.053, 7.241, 23.91], [6.303, 7.239, 23.903], [9.396, 6.991, 19.959], [4.806, 0.172, 20.3], [2.42, 3.45, 19.61], [4.865, 3.738, 22.375], [8.705, 8.985, 21.892], [4.806, 3.767, 20.233], [2.168, 0.842, 19.455], [0.731, 1.991, 22.087], [4.866, 7.237, 22.376], [4.018, 8.269, 15.375], [3.34, 5.403, 19.761], [7.11, 8.198, 19.631], [6.994, 2.854, 17.033], [4.968, 2.014, 18.172], [5.691, 0.194, 15.27], [1.726, 8.036, 15.076], [7.867, 9.296, 13.087], [5.967, 1.844, 12.677], [9.929, 2.788, 15.476], [7.334, 0.711, 19.206], [0.784, 9.387, 16.184], [8.717, 1.616, 12.944], [2.468, 5.036, 16.649], [2.364, 4.311, 12.967], [0.55, 0.85, 14.222], [3.576, 8.943, 12.222], [2.408, 9.562, 13.678], [2.168, 0.879, 13.455], [0.21, 6.952, 18.169], [9.226, 5.02, 16.874], [3.037, 0.348, 11.607], [4.586, 9.648, 16.13], [6.984, 5.781, 18.105], [1.62, 2.448, 12.608], [10.202, 2.659, 13.44]]}, "structure_after_r2SCAN": {"cell_angstrom": [10.5, 10.5, 29.0], "elements": "Si Si O O Si O O Si O Si Si Si O O O O Si Si O O O O Si O O O O O Si O Si O O O O O Si O Si O Si O O O O O O O O O Si O Si Si Si Si O Si O O O O O Si Si O O O O O O Si O Hf O Hf O O O O O O O O O Hf O Hf Hf O O O O O O Hf Hf O Hf Hf O O O O O O Hf Hf O Hf Hf Hf O O Hf O Hf O O Hf O Hf O O Hf Hf O Hf O O O O O O Hf O O O O Hf O Hf O O O O Sc O O O O O O Sc Sc O Sc O V Sc O O V O O Sc", "tags": "0110000100011010001011010101101001010110101110000001011100011110110101012221211111212112122112121111211222211121222122222222121122211122112211111111111111111111111111", "positions_angstrom": [[4.136, 7.156, 6.289], [6.954, 8.24, 12.429], [7.627, 3.277, 11.161], [8.192, 3.64, 8.608], [0.783, 10.255, 5.941], [3.46, 0.611, 8.973], [5.888, 6.121, 8.508], [7.307, 5.601, 13.982], [10.328, 5.417, 7.886], [1.398, 2.364, 6.435], [1.23, 7.497, 5.86], [8.278, 5.924, 16.924], [3.656, 8.447, 18.559], [1.045, 3.868, 6.011], [1.036, 0.738, 10.058], [9.166, 0.664, 8.806], [3.33, 0.616, 7.366], [4.938, 7.411, 8.905], [6.387, 4.46, 13.24], [4.761, 0.127, 6.827], [9.674, 2.339, 18.042], [0.624, 4.705, 12.853], [5.347, 4.935, 7.486], [5.545, 8.958, 12.201], [4.253, 4.158, 8.395], [8.829, 5.314, 13.53], [7.31, 9.97, 7.042], [1.436, 6.564, 9.762], [8.944, 6.898, 10.723], [4.71, 5.647, 6.17], [8.703, 3.776, 10.114], [0.608, 2.029, 7.816], [0.932, 1.259, 5.306], [7.496, 7.526, 11.036], [3.703, 7.352, 7.848], [5.153, 3.521, 10.987], [5.804, 9.42, 7.11], [2.811, 2.694, 10.105], [10.257, 6.057, 13.207], [8.168, 1.87, 6.661], [10.438, 1.578, 9.23], [9.794, 10.191, 6.538], [8.403, 0.715, 15.388], [6.768, 7.034, 13.497], [3.199, 5.017, 10.834], [0.265, 6.257, 5.417], [1.03, 7.616, 7.49], [5.348, 8.243, 6.042], [2.071, 10.156, 6.96], [5.714, 8.797, 8.614], [7.937, 3.423, 7.034], [10.037, 2.844, 10.167], [8.584, 0.428, 7.284], [2.605, 1.099, 10.257], [3.941, 3.814, 9.984], [2.7, 6.556, 10.74], [6.418, 3.913, 6.857], [10.377, 4.962, 6.324], [2.784, 7.264, 5.432], [4.064, 7.425, 10.281], [2.55, 7.104, 12.223], [9.972, 7.064, 11.943], [2.99, 4.754, 14.789], [0.256, 6.779, 8.655], [6.334, 3.258, 12.114], [8.968, 5.316, 10.412], [2.973, 2.084, 6.736], [9.537, 7.558, 9.348], [0.846, 8.879, 5.09], [0.402, 6.933, 14.339], [8.918, 4.305, 6.079], [10.219, 3.392, 16.909], [3.812, -0.133, 23.876], [10.432, 6.864, 22.412], [6.298, 1.615, 22.112], [7.956, 5.875, 20.094], [6.296, 5.114, 22.12], [5.124, 6.622, 20.238], [6.033, 9.249, 17.576], [7.676, 3.658, 19.818], [2.08, 5.768, 19.104], [9.035, 9.987, 17.343], [1.047, 8.613, 22.12], [3.367, 1.427, 14.593], [1.044, 5.115, 22.126], [10.379, 0.34, 16.006], [10.092, 0.185, 20.127], [2.519, 1.616, 23.504], [5.399, 8.535, 19.452], [9.06, 3.364, 23.881], [9.021, 1.62, 21.917], [7.347, 5.665, 15.608], [0.562, 8.545, 18.757], [3.774, 1.622, 21.92], [1.253, 3.645, 17.435], [10.432, 3.365, 22.409], [4.187, 1.556, 19.807], [9.044, 7.256, 17.351], [1.181, 2.141, 19.054], [8.734, 1.914, 19.896], [6.297, 8.614, 22.117], [3.615, -0.158, 16.682], [1.142, 0.904, 17.4], [3.772, 8.613, 21.924], [3.81, 3.364, 23.879], [9.018, 5.114, 21.924], [2.518, 5.113, 23.509], [2.127, 9.598, 17.998], [1.858, 6.646, 16.663], [9.106, 9.115, 19.134], [2.518, 8.613, 23.508], [7.191, 0.607, 17.099], [9.06, -0.133, 23.871], [9.059, 6.864, 23.882], [7.767, 8.613, 23.505], [10.426, 3.08, 20.328], [10.435, -0.135, 22.404], [6.619, 3.363, 23.93], [3.769, 5.114, 21.922], [7.769, 1.616, 23.501], [3.809, 6.864, 23.877], [5.185, -0.135, 22.406], [6.622, -0.134, 23.93], [1.369, 3.363, 23.936], [6.199, 3.56, 18.315], [7.767, 5.113, 23.507], [4.497, 4.678, 17.909], [7.468, 0.631, 13.65], [1.372, -0.134, 23.93], [1.369, 6.867, 23.94], [6.619, 6.865, 23.933], [9.756, 6.525, 19.969], [5.134, -0.188, 20.321], [2.783, 3.132, 19.609], [5.181, 3.364, 22.405], [9.021, 8.611, 21.922], [5.145, 3.41, 20.263], [2.485, 0.543, 19.436], [1.047, 1.616, 22.117], [5.182, 6.862, 22.406], [4.227, 8.054, 15.425], [3.691, 5.062, 19.793], [7.446, 7.86, 19.65], [7.292, 2.616, 17.001], [5.346, 1.676, 18.212], [5.988, -0.032, 15.303], [1.988, 7.83, 15.044], [7.982, 9.358, 12.944], [6.082, 1.862, 12.83], [10.245, 2.672, 15.482], [7.672, 0.378, 19.157], [1.105, 9.238, 16.117], [8.887, 1.721, 12.906], [2.785, 4.929, 16.732], [2.576, 4.346, 13.018], [0.722, 0.715, 14.126], [3.649, 8.91, 12.129], [2.688, 9.503, 13.693], [2.387, 0.817, 13.524], [0.488, 6.617, 18.199], [9.551, 4.864, 16.936], [3.118, 0.352, 11.587], [4.875, 9.402, 16.172], [7.294, 5.477, 18.16], [1.918, 2.455, 12.715], [10.452, 2.623, 13.458]]}, "run_times": ["melt and quench of 2 cells with the learned potential PET-MAD, 64 runs (166 atoms): 2,687 to 6,491 s each on 4 vCPUs (AMD EPYC, Intel Xeon).", "r²SCAN relaxation, 128 runs (166 atoms): 112 to 1,077 s each on 16 vCPUs (AMD EPYC, Intel Xeon).", "HSE06 single point, 4 runs (166 atoms): 555 to 1,062 s each on 16 vCPUs (AMD EPYC, Intel Xeon)."]}